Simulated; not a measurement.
{"step": "Ir(CH2CHCHCH2)(Cp)* + O* → Ir(cyclo[CCHCHCHCH])(CH2CHCHCH2)* + OH*", "abbreviations": {"Cp": "cyclopentadienyl, C5H5"}, "face": "Ir(100)", "about": "Part of a network of reactions for the thermal atomic layer deposition of Ir on itself. The slab was cut from the crystal at rev-vdW-DF2's lattice (a = 3.859 Å), and is 7.7 Å thick, with its lowest 60% of atoms held. In rev-vdW-DF2 its surface energy is 22% above that of the lowest face that was tried, (111). In rev-vdW-DF2's tests of this slab with Cl, CO and an adatom, a finer k-mesh than the energies' moved an energy of adsorption by up to 0.009 eV (0.5%), a wider cell (where the site was the same) by 0.02 eV (0.9%), and more held layers by 0.06 eV (3.3%), where the percentages are of those energies' mean size. This face is as it was cut. A real clean Ir(100) takes on a denser, nearly hexagonal top layer, which many adsorbates undo, and which wasn't calculated.", "method": "Plane-wave PAW DFT in our DFT code. rev-vdW-DF2 made the structures and vibrations, from starts that learned potentials proposed, and r²SCAN+rVV10, optB88-vdW and RPBE are single points on those structures. optB88-vdW is close kin to rev-vdW-DF2, so their agreement shows little, and RPBE has no dispersion, so it binds large fragments too weakly. A star marks what is adsorbed. Each fragment is alone in its cell on a clean face, where a film that grows is crowded and rough. Energies are electronic, with no zero-point energy unless they say so. The slab is Ir125, with its lowest 75 atoms held, in a cell of 1.86 nm² by 27.5 Å, with a dipole correction. Its k-mesh is 2×2 shifted for structures and 3×3 shifted for energies, which are extrapolated from a Gaussian smearing of 0.2 eV. Each energy had a search for lower electronic states. rev-vdW-DF2's also tested for a magnet, and the other methods have spin only where it found one. Wavenumbers are with the slab held still, so by the reduced mass the stretch of a bond to one of its atoms is too low, by up to about half where that atom is much the lighter. Reactants and products are each at their lowest found, and apart, from runs that aren't among those timed here. For a metal complex that any cycle doses, a whole silane, H2, O2, O3 and N2O, that is only among the forms in which it lands from the gas. Atoms count as bonded within 1.22 times the sum of their covalent radii plus 0.1 Å, and hollows of different stacking aren't told apart.", "search": "The learned potential PET-MAD began 18 scans and 40 guesses with the bonds half made, and refined the lowest, which it also tried at 24 other places. Another learned potential climbed from 32 copies of the lowest tops. DFT tried 2 of the lowest paths, and a lower one may exist. Moves between sites and conformers are taken to be faster than the step. One calculator jumped between all these structures, which is the likely cause of any warning on its trajectory's energy.", "known_errors": ["Against 15 barriers of small molecules on Ru, Rh, Ir and NiAl, derived from measurements (three are those of functionals that match molecular beams, one of them RPBE), the mean absolute error was 0.41 eV (46% of the mean size) in rev-vdW-DF2, 0.50 (55%) in r²SCAN+rVV10, 0.35 (39%) in optB88-vdW and 0.16 (18%) in RPBE. On average rev-vdW-DF2 put the 7 from the gas 0.56 eV (77%) too low, the 5 splittings on the surface 0.29 eV (31%) too low and the 3 recombinations 0.28 eV (22%) too high. In rev-vdW-DF2, 29 differences between them of over 0.2 eV (0.87 on average) were 58% off, and 86% had the right sign. So rev-vdW-DF2 missed our pass mark (0.2 eV and 25%, with differences under 50% off and 85% right in sign). RPBE met it. Trends between faces are barely tested. No measured case had a halogen, a precursor or a large ligand, or was on Mo or a silicide.", "In all 26 whole reactions that were checked against tabulated enthalpies (of metal halides, carbonyls and RuO₄), all four methods put the way from the gaseous precursor to the film too far uphill, by a mean 1.6 to 1.9 eV a molecule (47% to 57% of the mean size). Their spread doesn't show this error, and how it's shared among the steps is unknown.", "A random 162 steps were searched again on PET-MAD alone, about three times as hard and from another seed. In rev-vdW-DF2 its top was over 0.1 eV lower (about 14% of a typical barrier) in 24, and that much higher in 11. Only 10 of the lower ones were converged saddles that lead to the products, and those were at most 0.5 eV lower.", "As a test of the program alone, VASP made r²SCAN+rVV10 single points on the same structures for 1099 steps of smaller fragments without spin. Its barriers differed from our DFT code's by a mean 0.004 eV (0.6% of their mean size), and by at most 0.03."], "outcome": "The top is a saddle that was converged on DFT's forces, with a negative curvature along its mode. DFT relaxations from its two sides gave the structures before and after it. Those could stop at 0.05 eV/Å, so either may be a shelf and no true minimum.", "top_above_the_reactants_eV": {"rev-vdW-DF2": 0.15, "r²SCAN+rVV10": 0.14, "optB88-vdW": 0.17, "RPBE": 0.36, "range": "0.22 eV, 107% of their mean size (0.03 eV without RPBE)"}, "reaction_energy_eV": {"rev-vdW-DF2": -4.28, "r²SCAN+rVV10": -4.62, "optB88-vdW": -4.16, "RPBE": -3.4, "range": "1.22 eV, 30% of their mean size (0.46 eV without RPBE)", "signs": "agree"}, "rates": {"about": "By transition-state theory, at kT/h over the highest in free energy of the top and the two sides, with no tunnelling, diffusion or count of equivalent paths. Where two fragments meet, a constant is per site, and is to be multiplied by both coverages. The adsorbate's atoms vibrate harmonically on a rigid slab, with imaginary modes and those under 50 cm⁻¹ raised to that, which understates the entropy of what is loosely bound.", "°C": [200, 300, 400], "forward": {"rev-vdW-DF2_zero_point_change_to_the_top_eV": -0.14, "rev-vdW-DF2_prefactor_over_the_top_at_300_°C_per_s": "1.4e+12", "log10_rate_constant_per_s": {"rev-vdW-DF2": [12.0, 12.0, 12.1], "r²SCAN+rVV10": [12.1, 12.1, 12.1], "optB88-vdW": [11.8, 11.9, 11.9], "RPBE": [9.7, 10.1, 10.5], "range": [2.4, 2.0, 1.6], "range_without_RPBE": [0.3, 0.2, 0.2]}}, "backward": {"rev-vdW-DF2_zero_point_change_to_the_top_eV": -0.12, "rev-vdW-DF2_prefactor_over_the_top_at_300_°C_per_s": "2.9e+13", "log10_rate_constant_per_s": {"rev-vdW-DF2": [-32.4, -24.4, -18.7], "r²SCAN+rVV10": [-35.9, -27.3, -21.2], "optB88-vdW": [-31.3, -23.5, -18.0], "RPBE": [-25.3, -18.5, -13.7], "range": [10.6, 8.8, 7.5], "range_without_RPBE": [4.6, 3.8, 3.2]}}}, "in_rev-vdW-DF2": {"apart": {"Ir(CH2CHCHCH2)(Cp)*": "C to 1 Ir (×5)", "O*": "O to 2 Ir", "Ir(cyclo[CCHCHCHCH])(CH2CHCHCH2)*": "Ir to 4 Ir; C to 1 Ir (×7)", "OH*": "O to 2 Ir"}, "along_the_path": {"before": {"eV_against_the_top_on_the_structures_mesh": -0.08, "parting_C20–H21_Å": 1.19, "forming_H21–O22_Å": 1.85, "bonded": "C to 1 Ir (×5); O to 2 Ir"}, "top": {"eV_against_the_top_on_the_structures_mesh": 0.0, "parting_C20–H21_Å": 1.36, "forming_H21–O22_Å": 1.45, "bonded": "C to 1 Ir (×5); O to 2 Ir"}, "after": {"eV_against_the_top_on_the_structures_mesh": -3.67, "parting_C20–H21_Å": 2.75, "forming_H21–O22_Å": 0.98, "bonded": "Ir to 4 Ir; C to 1 Ir (×6); O to 2 Ir"}}, "at_the_top": {"bonds_to_the_slab_Å": {"C12–Ir(s)": [2.14], "C14–Ir(s)": [2.15], "C16–Ir(s)": [2.14], "C18–Ir(s)": [2.22], "C20–Ir(s)": [2.26], "O22–Ir(s)": [1.98, 1.99]}, "own_bonds_Å": {"Ir1–C2": 2.08, "Ir1–C5": 2.16, "C2–C5": 1.45, "Ir1–C7": 2.14, "C5–C7": 1.42, "Ir1–C9": 2.06, "C7–C9": 1.45, "C12–C14": 1.5, "C14–C16": 1.5, "C16–C18": 1.48, "Ir1–C20": 2.04, "C12–C20": 1.49, "C18–C20": 1.48, "Ir1–H21": 1.92, "C20–H21": 1.36}, "bader_charge_e": -0.55, "bader_charges_e": {"Ir1": 0.48, "C2": -0.07, "C5": -0.07, "C7": -0.07, "C9": -0.05, "C12": -0.1, "C14": -0.09, "C16": -0.09, "C18": -0.14, "C20": -0.4, "O22": -0.86}, "work_function_eV": {"clean": 5.81, "with_it": 4.37}, "d_band_centre_of_the_bonded_atoms_when_clean_eV": -2.03, "largest_move_of_a_slab_atom_Å": 0.14, "wavenumbers_cm-1": "994i 24 35 62 71 79 101 155 179 211 287 309 377 386 411 435 441 468 483 517 537 581 617 654 729 756 782 795 814 818 856 863 889 900 910 920 923 931 963 989 1006 1011 1013 1016 1051 1138 1152 1171 1186 1207 1250 1270 1356 1423 1437 1452 2990 3001 3006 3013 3032 3063 3065 3073 3082 3092", "structure_Å": "Ir1 0.00 0.00 3.81; C2 -1.79 -0.60 4.70; H3 -2.63 -0.15 4.16; H4 -1.91 -1.67 4.87; C5 -1.05 0.14 5.69; H6 -0.67 -0.33 6.60; C7 -0.56 1.42 5.32; H8 0.17 1.93 5.95; C9 -0.87 1.87 3.97; H10 -1.89 1.85 3.58; H11 -0.28 2.70 3.57; C12 1.65 -1.86 2.03; H13 1.28 -2.70 2.63; C14 3.13 -1.59 2.02; H15 3.75 -2.19 2.70; C16 3.31 -0.10 2.05; H17 4.10 0.31 2.68; C18 1.97 0.52 2.09; H19 1.83 1.54 2.46; C20 0.95 -0.55 2.09; H21 -0.42 -0.58 2.03; O22 -1.71 -0.86 1.44; Ir(s) 1.02 -2.27 0.02; Ir(s) 3.70 -2.21 0.04; Ir(s) 3.73 0.50 0.04; Ir(s) 0.98 0.55 0.11; Ir(s) -1.77 -2.31 0.10; Ir(s) -1.79 0.60 0.09"}}, "notes": ["Ir(CH2CHCHCH2)(Cp)* is taken as it lands from the gas, with no full bond from its Ir to the slab. A form with one may be much lower, and may be the one in which it lands on another face.", "Whatever has over nine atoms other than H is in a wider cell than the rest. Each energy is taken against its own cell's clean slab."], "doubts": ["Some of these results are doubtful; see the notes after them."], "notes_on_the_results": {"doubts": ["Ir(cyclo[CCHCHCHCH])(CH2CHCHCH2)* has a ring that lies on the slab, and holds its Ir by only one carbon, so it's well on the way to splitting."]}, "run_times": ["a search for a fragment's poses with the learned potential PET-MAD (146 atoms): 1,692 s on 16 vCPUs (AMD EPYC).", "a search for a step's saddles with the learned potential PET-MAD (147 atoms): 2,022 s on 16 vCPUs (Intel Xeon).", "rev-vdW-DF2 search for a saddle and its ends in our DFT code, with the learned potential PET-MAD choosing the steps, 2 runs (147 atoms): 2,682 to 3,640 s each on 16 vCPUs (AMD EPYC, Intel Xeon).", "rev-vdW-DF2 relaxation of a slab in our DFT code (125 atoms): 186 s on 16 vCPUs (Intel Xeon).", "a run of our DFT code that needed more memory, 2 runs (125 to 147 atoms): 291 to 365 s each on 16 vCPUs (AMD EPYC, Intel Xeon).", "rev-vdW-DF2 single point on a slab in our DFT code, with a search for lower electronic states, 2 runs (125 to 147 atoms): 433 to 1,316 s each on 32 vCPUs (AMD EPYC, Intel Xeon).", "r²SCAN+rVV10 single point on a slab in our DFT code, with a search for lower electronic states, 2 runs (125 to 147 atoms): 524 to 797 s each on 16 vCPUs (AMD EPYC, Intel Xeon).", "optB88-vdW single point on a slab in our DFT code, with a search for lower electronic states, 2 runs (125 to 147 atoms): 178 to 663 s each on 16 vCPUs (AMD EPYC, Intel Xeon).", "RPBE single point on a slab in our DFT code, with a search for lower electronic states, 2 runs (125 to 147 atoms): 165 to 180 s each on 16 vCPUs (AMD EPYC).", "rev-vdW-DF2 single point on a slab in our DFT code, with a search for lower electronic states (125 atoms): 92 s on 16 vCPUs (AMD EPYC).", "searches for saddles and their ends with a learned potential, and not DFT (147 atoms): 38 s on one shared H100.", "rev-vdW-DF2 force constants of an adsorbate by finite differences in our DFT code, 4 runs (147 atoms): 1,591 to 2,500 s each on 16 vCPUs (AMD EPYC, Intel Xeon)."]}